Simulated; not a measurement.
{"property": "adsorption energy beyond DFT", "adsorbate": "AlCl3", "adsorbate_name": "aluminium trichloride", "adsorbate_formula": "AlCl3", "surface": "bare β-Ga₂O₃(010)", "series": ["Adsorption of the methylaluminium chlorides on bare β-Ga₂O₃(010), changing the number of Cl", "Adsorption of compounds of Al on bare β-Ga₂O₃(010), changing the ligands", "Adsorption of the compounds MCl3 on bare β-Ga₂O₃(010), changing the central atom M", "Adsorption of AlCl3 on bare oxides, changing the oxide", "Adsorption of AlCl3 on β-Ga₂O₃(010), changing how the surface is ended"], "definition": "The energy of the slab with one adsorbate, less those of the relaxed clean slab and the free adsorbate, so that a negative one means binding. It has no zero-point, thermal or spin–orbit term.", "slab": "The slab was cut from the bulk crystal, with 6 planes, of which the lowest 2 are held. Its back is bare and relaxed. Its cell has 48 Ga and 72 O, and one adsorbate on one side, which is 0.73 per nm².", "structures": "A value beyond DFT is from single points on r²SCAN+rVV10's lattice and structures, and not at its own minimum. The structure with the adsorbate is the lowest found in which it stays whole, from poses that learned potentials proposed. Its Al is bonded to 2 O of the surface; 2 of its Cl are each bonded to 1 Ga of the surface. Within the slab 2 Ga–O bonds formed.", "methods": {"RPA": "Exact exchange and the RPA's correlation on PBEsol's orbitals, with PAW, cutoffs of 570 eV for the orbitals and 200 eV for the response, and the DFT code's own corrections for that cutoff and for the mesh. It takes the whole slab, without spin, in a cell 22 Å high, with the Γ point, and the free adsorbate in a box. rSE adds renormalised single excitations.", "the functionals": "Plane-wave PAW DFT, with a dipole correction and Gaussian smearing of 0.01 eV, extrapolated to none. r²SCAN+rVV10 relaxed the slabs at a cutoff of 570 eV with the Γ point. rev-vdW-DF2, RPBE-D3, HSE06-D3 and ωB97M-V are self-consistent single points on those structures, at 510 eV (570 for ωB97M-V). D3 is the dftd3 library's, with zero damping for RPBE and Becke–Johnson damping for HSE06. The free adsorbate is in a box, at Γ. The DFT code's cutoffs are the middle of a smooth edge, and its single points have its search for lower electronic states. The slab's runs have no spin, and that with the adsorbate was tested for a magnetic state."}, "known_errors": {"beyond DFT": "This sort of face and adsorbate is unchecked against measurements. Against 25 measured energies of small molecules on bare MgO, TiO₂ and ZnO, RPA+rSE erred by 0.15 eV (24%) on average, nearly all by binding too strongly, which met our marks; RPA erred by 0.09 eV (15%) on average, which met our marks; r²SCAN+rVV10 erred by 0.12 eV (20%) in the same cases. In 76 adsorptions on covalent faces, mostly weak ones (with a median of 0.4 eV), correcting a cluster to CCSD(T) moved RPA+rSE by 0.03 eV (6%) on average, and the RPA alone lay 0.09 eV (17%) from the result. In tests of convergence alone, a finer mesh or a higher response cutoff moved the RPA by 0.01 eV (1%) on average.", "the functionals": "Against 25 measured energies of small molecules on bare MgO, TiO₂ and ZnO, r²SCAN+rVV10 passed our check. It missed them by 0.12 eV on average (20% of their mean), always binding too strongly, and changes between like cases by 0.08 eV (23%). The other methods' errors in the energies were 9% in rev-vdW-DF2, 17% in RPBE-D3, 24% in HSE06-D3 and 19% in ωB97M-V. None of those adsorbates had Al or Cl, so this case counts as unchecked. In 76 adsorptions of molecules on silicon and, less often, its oxide and nitride, mostly weak ones, the mean differences from our values corrected to CCSD(T) were 8% (0.05 eV) for r²SCAN+rVV10, 10% for rev-vdW-DF2, 12% for ωB97M-V, 15% for RPBE-D3 and 17% for HSE06-D3. In 70 random cases, two searches that were at least as thorough as this one differed by over 0.05 eV in five (by up to 1.2 eV, or about 50%), and in a sixth only one of them found a minimum with the molecule whole. So a lower structure is missed in a few per cent or more. In 25 cases, 1.3 to 2 times the area moved the energy by 0.02 eV on average (1%), and 0.19 at most. In 27 cases on nine crystalline faces, a slab half as thick again moved it by 0.01 eV on average (1%) and 0.08 at most, but on rutile TiO₂(110) the thickness moved it by up to 0.3 eV (12%)."}, "notes": ["The energies count from a single molecule, but its vapour can be largely dimers or larger clusters, from which it would bind less strongly.", "The energies here count from a higher, metastable form.", "In r²SCAN+rVV10 the search also met a lower product of a reaction, so the whole adsorbate is at best metastable."], "adsorption_energy_eV": {"RPA+rSE": -3.52, "RPA": -3.27, "r²SCAN+rVV10": -3.64, "rev-vdW-DF2": -3.2, "RPBE-D3": -2.76, "HSE06-D3": -3.73, "ωB97M-V": -3.7}, "agreement": "All the methods agree on the sign.", "parts_of_RPA+rSE_eV": {"without_correlation": -1.91, "RPA_correlation": -1.36, "single_excitations": -0.25}, "structure": {"about": "In Å, from the slab's nearest atom, with z along the outward normal.", "cell_ang": [[11.595, 0.0, 0.0], [-2.913, 11.854, 0.0], [0.0, 0.0, 29.0]], "adsorbate": ["Al -1.31 -0.30 1.23", "Cl -0.83 -2.60 1.28", "Cl -1.27 -0.29 3.36", "Cl -1.81 1.99 1.26"], "nearest_atoms_of_the_slab": ["O 0.00 0.00 0.00", "O -2.62 -0.61 0.01", "Ga -2.46 -2.51 -0.39", "Ga -0.16 1.90 -0.39", "O -2.57 -4.40 -0.33", "O -0.05 3.79 -0.32", "O -3.26 4.41 -0.05", "O 0.63 -5.02 -0.05", "O -1.32 1.63 -1.83", "O -1.31 -2.25 -1.83", "Ga 0.15 -1.18 -1.48", "Ga -2.77 0.57 -1.48", "Ga -1.52 4.95 -0.32", "Ga -1.11 -5.55 -0.32", "O -4.22 1.75 -1.57", "O 1.59 -2.36 -1.57"]}, "run_times": ["the RPA on PBEsol's orbitals, in the DFT code, 2 runs (120 to 124 atoms): 61 to 64 s each on one H200.", "the RPA on PBEsol's orbitals, for the free adsorbate, in the DFT code (4 atoms): 21 s on one H100."]}